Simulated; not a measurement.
{"formula": "Mn3IBr7", "space_group": "Cm", "property": "orbital make-up of the electronic states", "method": {"name": "r²SCAN+U+rVV10 (U = 1.7 eV on Mn), with Löwdin's projections of the states", "program": "our DFT code", "known_error": "In our tests on eleven compounds of Cr to Ni, VASP's U, which acts on other orbitals than our DFT code's, gave the d states 1 to 9 points more of the valence edge, in one made the lowest empty state another band's, and moved the d states' centre up by up to 0.4 eV and the anion's p down by up to 0.6 in the five where those were compared, while another choice of orbitals often changes a share by 10 to 60% of itself."}, "notes": ["Our DFT code projects the states on free atoms' orbitals, made orthogonal by Löwdin's method, and our own script averages over energy, so counts and shares are approximate.", "A shell's centre is the mean energy of the middle 80% of its filled states, over all its element's atoms, and its marks are the means around their 10% and 90% points. Its count includes its share of the bonds, so a formally empty shell has one too.", "Energies are from the Fermi level, and states are counted down to −12 eV, or −17 for I 5p and Br 4p. A shell may have gaps between its marks, so its centre is a mean and needn't be a level. Weight in a distant band can pull a mark far out, and the centre too.", "The U lowers the filled states of the shell that it acts on and raises the empty ones, so these figures depend on its size.", "Densities of states are of both spins, and are converged to about 5%, except beside narrow peaks and in dips. Those at the Fermi level are averaged over about 0.1 eV, so beside a steep edge they take in its tail.", "The rest of the states lies in shells that aren't named, such as most elements' outer s, or in no orbital, as between the atoms. Most metals' empty p shells aren't projected on, so their neighbours' counts and shares take in part of that weight.", "These states are calculated without spin–orbit coupling, which would split Br 4p and I 5p.", "The remaining notes are on the crystal's structure and ground state.", "r²SCAN+U+rVV10 can choose the wrong magnetic order, or give one to a crystal that really has none."], "caution": "The crystal's structure or ground state is in some doubt; see the notes after the results.", "structure": {"cell": {"a": 13.307, "b": 7.519, "c": 8.713, "beta": 134.19}, "sites": [["Mn", "2a", 0, 0, 0], ["Mn", "4b", 0.2489, 0.2473, 0.0051], ["I", "2a", 0.6897, 0, 0.7015], ["Br", "2a", 0.2169, 0, 0.7713], ["Br", "2a", 0.2874, 0, 0.2625], ["Br", "2a", 0.7808, 0, 0.2328], ["Br", "4b", -0.0243, 0.2372, 0.7748], ["Br", "4b", 0.5206, 0.2648, 0.2242]], "relaxed_in": "r²SCAN+U+rVV10 (U = 1.7 eV on Mn)", "starting_structure": "a calculated one from the Alexandria database"}, "values": {"filled_shells": {"Mn 3d": {"electrons_per_atom": 5.2, "centre_eV": -3.86, "lower_mark_eV": -4.7, "upper_mark_eV": -1.7}, "I 5p": {"electrons_per_atom": 5.3, "centre_eV": -1.97, "lower_mark_eV": -4.1, "upper_mark_eV": -0.4}, "Br 4p": {"electrons_per_atom": 5.4, "centre_eV": -2.21, "lower_mark_eV": -4.2, "upper_mark_eV": -0.6}}, "states_at_the_fermi_level_per_eV_per_atom": 0.53, "mean_states_per_eV_per_atom_in_ranges_from_the_fermi_level": {"−1.5 to 0 eV": 0.93, "−0.3 to 0 eV": 0.56, "0 to 0.3 eV": 0.3, "0 to 1.5 eV": 0.12}, "shares_at_the_fermi_level_percent": {"Br 4p": 65, "Mn 3d": 20, "I 5p": 14, "the rest": 1}, "states_at_the_fermi_level_per_eV_per_atom_of_its_element": {"Mn 3d": 0.39, "I 5p": 0.79, "Br 4p": 0.54}}, "ground_state": {"method": "r²SCAN+U+rVV10", "program": "our DFT code", "energy_above_hull_meV_per_atom": 130, "magnetic_order": "ferromagnetic"}, "notes_on_the_results": {"notes": ["Within 1.5 eV of the Fermi level the density of states, per eV and atom and averaged over about 0.1 eV, is highest (1.78) at −0.65 eV. It stays above half of that from −0.93 to −0.43 eV. Within 1.5 eV of the Fermi level it is lowest (0.000) at the upper end of that range.", "The remaining notes are on the crystal's structure and ground state.", "The electrons with a U may settle in several states, and this is the lowest that a search found in this cell.", "The crystal comes out as a metal with its U, which suits insulators: a U favours moments, and an order of charges or orbitals that would open a gap can be missed."]}, "run_times": {"this_property": ["Our DFT code, r²SCAN+U+rVV10 single point with density of states (11 atoms, 6×6×6 k-mesh, 12×12×12 k-mesh for the density of states, spin-polarised): 7.5 min on 16 vCPUs (Intel Xeon)."]}}